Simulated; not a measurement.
{"formula": "InUCl4", "space_group": "C2/c", "property": "band gap", "method": {"name": "HSE06, without phonons or spin–orbit coupling", "program": "dft", "known_error": "We have no test on such magnets, and in our tests on four magnetic dioxides of actinides HSE06 missed the measured gap by 0.3 eV on average."}, "notes": ["The least direct gap is taken within one spin.", "Spin–orbit coupling, which is left out, splits the 5f bands of uranium, and may change this gap markedly.", "Coordinates of k are in the reciprocal axes of the conventional cell.", "The remaining notes are on the crystal's structure and ground state.", "The ground state's moments on uranium are the spins alone, without the orbital moments that spin–orbit coupling brings. The real moments on uranium, and their order, may be quite different, or they may vanish.", "r²SCAN+U can choose the wrong magnetic order, or give one to a crystal that really has none."], "caution": "The crystal's structure or ground state is in some doubt; see the notes after the results.", "structure": {"cell": {"a": 16.663, "b": 6.803, "c": 7.361, "beta": 107.56}, "sites": [["In", "4e", 0, 0.238, 0.25], ["U", "4c", 0.25, 0.25, 0], ["Cl", "8f", 0.0961, 0.0888, 0.9697], ["Cl", "8f", 0.1884, 0.416, 0.6369]], "relaxed_in": "r²SCAN+U (U = 1 eV on uranium)", "starting_structure": "a calculated one from the Alexandria database"}, "values": {"band_gap_eV": 2.82, "gap_type": "indirect", "valence_top_at": "Γ", "conduction_bottom_at": "zone-boundary point k = (0.5, 0.5, −0.5)", "least_direct_gap_eV": 2.88, "least_direct_gap_at": "zone-boundary point k = (1, 0, 0)", "band_gap_with_spin_orbit_eV": null, "sizes_of_the_largest_moments_within_atomic_spheres_μB": {"U": 2.71}}, "ground_state": {"method": "r²SCAN+U", "program": "dft", "energy_above_hull_meV_per_atom": 55, "band_gap_eV": 2.17, "band_gap_with_spin_orbit_eV": 1.94, "magnetic_order": "ferromagnetic", "kind_of_order_is_decided_in_this_method": false}, "notes_on_the_results": {"notes": ["Both edges belong to the majority spin.", "HSE06 with spin–orbit coupling isn't set up here for magnets. The change that the coupling makes in r²SCAN+U would leave a gap of 2.59 eV, but what it does to this partly filled shell there needn't hold in HSE06.", "The remaining notes are on the crystal's structure and ground state.", "The magnetic order is undecided, since the lowest states are too close to rank with confidence.", "The gap depends on the order: in r²SCAN+U and on the same k-points, another state, with opposed spins and no net moment, has a gap that is 0.07 eV wider."]}, "run_times": {"this_property": ["HSE06 single point with band energies, 2 runs (12 atoms, 16 k-points, bands at 3 k-points, spin-polarised): 3.4 to 6.2 min each on 16 vCPUs (Intel Xeon).", "PBEsol+U single point, 2 runs (12 atoms, 9 k-points, spin-polarised): 6 to 47 s each on 4 vCPUs (AMD EPYC).", "PBEsol+U search for the lowest filling of the orbitals (12 atoms, 9 k-points, spin-polarised, light settings): 51 s on 4 vCPUs (AMD EPYC).", "Together these used 2.7 vCPU-hours."]}}